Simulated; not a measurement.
{"formula": "Au3Ga2Bi2", "space_group": "C2/m", "property": "optical response and colour of a metal", "method": {"name": "r²SCAN", "program": "dft", "known_error": "In our tests on 21 metals, its reflectance near 633 nm missed the measured one by 4 percentage points in the median, but by 19 to 28 in copper, TiN and AuAl₂, and in an earlier test by 38 in VN."}, "notes": ["The spectrum is that of independent particles, without local fields or spin–orbit coupling. The free electrons' damping isn't calculated, but taken as 0.1 eV. The transitions between bands are smeared by 0.1 eV, and their lifetimes, which would smooth peaks and dips, are left out.", "A reflectance is a flat surface's at normal incidence, and the colour is that of its mirror reflection in daylight. They and ε are means over polarisations. The film is free-standing and has that mean ε, and the sunlight is AM1.5G. The sphere is far smaller than the wavelength, and a value for a range is a mean over photon energy.", "r²SCAN puts the filled d bands of Au too high, so any transitions from them begin too low, in a true metal by some tenths of an eV.", "The lowest plasmon is taken as the first energy at which ε₁ rises through zero with an ε₂ under 2, or under 5 if that zero is sharp. The strongest peak of energy loss can lie far higher. Over 8 eV ε₁ often grazes zero, so the plasmon can be many eV wide, and another zero could have counted. Its energy hasn't been tested against measurement."], "values": {"unscreened_plasma_energy_of_free_electrons_eV": 4.78, "least_unscreened_plasma_energy_over_polarisations_eV": 4.01, "polarisation_of_plasmon_and_onset": "in the direction in which the crystal conducts best", "lowest_plasmon_eV": 12.02, "interband_onset_eV": null, "reflectance_percent": {"450 nm": 63, "550 nm": 63, "633 nm": 67, "650 nm": 67}, "permittivity_at_633_nm": {"ε1": -11, "ε2": 24}, "interband_ε2": {"0.5 eV": 58, "0.75 eV": 53, "1 eV": 60, "1.25 eV": 43, "1.5 eV": 34, "2 eV": 23, "3 eV": 13, "5 eV": 5.2}, "plasmonic_quality_−ε1/ε2_at_633_nm": 0.45, "colour_CIELAB": {"L*": 84, "a*": 1, "b*": 1, "C*": 2}, "sunlight_absorbed_by_an_opaque_piece_percent": 33, "daylight_through_a_10_nm_film_percent": 20, "width_of_hyperbolic_range_eV": 0.0, "absorption_of_a_small_sphere_in_water_um2_per_um3": {"400 to 700 nm": 14, "700 to 1350 nm": 3.6}, "mean_interband_ε2_from_800_to_2500_nm": 49}, "structure": {"cell": {"a": 10.587, "b": 4.311, "c": 7.409, "beta": 90.14}, "sites": [["Au", "2a", 0, 0, 0], ["Au", "4i", 0.2124, 0, 0.7688], ["Ga", "4i", 0.3628, 0, 0.0571], ["Bi", "4i", 0.1452, 0, 0.3785]], "relaxed_in": "r²SCAN", "starting_structure": "a calculated one from the Alexandria database"}, "ground_state": {"method": "r²SCAN", "program": "dft", "energy_above_hull_meV_per_atom": 59, "magnetic_order": "none"}, "notes_on_the_results": {"notes": ["The free electrons' plasma energy is 4.78 eV (5.7 along b, 4.5 at 35° from c and 4.0 at 35° from a). The plasmon is given for light polarised in the direction in which the crystal conducts best. With the transitions between bands, the lowest plasmon lies at 12.02 eV, where that polarisation's ε₁ rises through zero and ε₂, with the free electrons' part, is 1.2.", "Up to 8 eV, the mean ε₂ of the transitions between bands has a local peak of 59 at 0.5 eV. For light polarised in the direction in which the crystal conducts best, the ε₂ of the transitions between bands is already over 1 at 0.3 eV, the lowest energy that is looked at, so no onset is given. A clear window, in which it stays under 1 just above the plasmon, is looked for only where the plasmon lies under 5 eV.", "At 633 nm, depending on the polarisation, the reflectance runs from 61 to 71%, a contrast of 10 points.", "The absorption of a small sphere of it in water has no strong, clear peak between 0.5 and 5 eV, but rises to 102 μm² per μm³ by 5 eV. The sphere's plasmon needs ε₁ near −3.5 and a small ε₂.", "From 0.47 eV to 1.09 eV, ε₁ is negative for one polarisation and positive for another. But to count as hyperbolic it has to be larger in size than ε₂ in both, and no such range is 0.05 eV wide. Within that stretch it comes nearest at 0.72 eV, where ε is −46 + 45i along b and 28 + 74i at 42° from c."]}, "run_times": {"this_property": ["r²SCAN single point with independent-particle optics (7 atoms, 320 k-points, 80-point k-mesh for the optics, 106 bands, k·p interpolation between the k-points): 68 s on 4 vCPUs (Intel Xeon)."]}}